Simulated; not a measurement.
{"formula": "La2Ni4ZnSb3", "space_group": "P-4m2", "property": "Mössbauer parameters", "of": {"nucleus": "121Sb"}, "method": {"name": "r²SCAN", "program": "dft", "known_error": "In our tests its isomer shifts missed 16 measured ones by 0.5 mm/s on average, and its quadrupole couplings missed 83 measured ones of various elements, three of them Sb's, by 10% in the median."}, "notes": ["The parameters are for atoms at rest. Velocities are for the γ ray of 37.13 keV. The coupling is eQVzz, for the ground level's tabulated quadrupole moment Q of −543 mb (Stone, IAEA, INDC(NDS)-0833, 2021). A site's number counts its element's sites in the structure's order.", "The isomer shift is against InSb, from the density at the nucleus by a straight line that is fitted to the measured shifts of 16 sites. In our tests that line put InSb itself at +0.47 mm/s, and not at zero. How well it ranks similar crystals hasn't been tested.", "Spin–orbit coupling is left out, which can move the gradients at and beside Sb. In our tests it moved some heavy elements' by next to nothing, and Bi's in Bi₂Se₃ by over half."], "structure": {"cell": {"a": 4.38, "c": 10.076}, "sites": [["La", "2g", 0, 0.5, 0.2453], ["Ni", "1a", 0, 0, 0], ["Ni", "1b", 0.5, 0.5, 0], ["Ni", "2g", 0, 0.5, 0.6203], ["Zn", "1c", 0.5, 0.5, 0.5], ["Sb", "1d", 0, 0, 0.5], ["Sb", "2g", 0, 0.5, 0.87]], "relaxed_in": "r²SCAN", "starting_structure": "a calculated one from the Alexandria database"}, "values": {"sites": {"Sb1": {"isomer_shift_mm_per_s": 2.04, "quadrupole_coupling_mm_per_s": 4.64, "Vzz_1e21_V_per_m2": -10.6, "asymmetry": 0, "Vzz_axis": "along c"}, "Sb2": {"isomer_shift_mm_per_s": 2.22, "quadrupole_coupling_mm_per_s": -1.58, "Vzz_1e21_V_per_m2": 3.6, "asymmetry": 0.74, "Vzz_axis": "along c (towards a neighbouring Ni)"}}, "mean_isomer_shift_mm_per_s": 2.16}, "ground_state": {"method": "r²SCAN", "program": "dft", "energy_above_hull_meV_per_atom": 18, "magnetic_order": "none"}, "notes_on_the_results": {"notes": ["By Löwdin's projections, Sb1's valence shell holds 1.57 s and 3.87 p electrons, of which the p orbital along the axis of Vzz holds 1.29 electrons, and the two across it 1.29 each on average; Sb2's valence shell holds 1.53 s and 3.77 p electrons, of which the p orbital along the axis of Vzz holds 1.24 electrons, and the two across it 1.27 each on average. These counts move charge from anions to cations, so they compare only between sites with like neighbours, and to about 0.03 electron. In our tests an imbalance of under 0.2 electron followed the gradient poorly. In a few test crystals an s electron was worth about −19 mm/s of shift, and a p electron +1."]}, "run_times": {"this_property": ["r²SCAN single point with electric field gradients (10 atoms, 2,028 k-points): 50 s on 16 vCPUs (AMD EPYC).", "r²SCAN single point with electric field gradients (10 atoms, 968 k-points): 71 s on 4 vCPUs (AMD EPYC).", "r²SCAN single point (10 atoms, 486 k-points): 67 s on 4 vCPUs (AMD EPYC).", "Together these used 23 vCPU-minutes."]}}